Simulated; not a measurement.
{"formula": "BaGe(PO4)2", "space_group": "C2/m", "property": "shifts of the vibrations at Γ with pressure", "method": {"name": "harmonic modes at Γ, from force constants by perturbation theory in r²SCAN, in cells with 2% less and more volume, with the shape and atoms relaxed", "program": "The DFT code, with our own scripts for the modes and their slopes", "known_error": "In our tests on 14 insulators without moments, half of 62 measured slopes, all under 10 cm⁻¹ per GPa, were met within 0.4, and nine in ten within 1.1."}, "notes": ["A Grüneisen parameter is −d ln ν/d ln V, and a slope is that times the frequency over the bulk modulus, both at zero pressure and 0 K.", "In our tests, two codes' Grüneisen parameters differed by up to 0.15 for lines above 170 cm⁻¹, and mostly by up to 0.4 for those from 90 to 150, and none under 90 was compared. For a line near 90 cm⁻¹ that pressure softens fast, they were −5.9 and −4.4.", "Polar modes are taken at their transverse frequencies.", "The cell's angles change too, so the axes' changes needn't add up to the volume's.", "The remaining notes are on the crystal's structure and ground state.", "The gap in r²SCAN is typically 20 to 30% too narrow, by our tests."], "values": {"highest_mode_slope_cm-1_per_GPa": 4.0, "highest_mode_gruneisen_parameter": 0.24, "least_gruneisen_parameter_of_modes_from_50_cm-1": 0.13, "modes": [{"frequency_cm-1": 78, "symmetry": "Bu", "allowed_in": "infrared", "gruneisen_parameter": 1.4, "slope_cm-1_per_GPa": 1.6, "kinetic_energy_and_motion": "Ba 64%"}, {"frequency_cm-1": 81, "symmetry": "Au", "allowed_in": "infrared", "gruneisen_parameter": 4.2, "slope_cm-1_per_GPa": 4.9, "kinetic_energy_and_motion": "Ba 64%, O 18%"}, {"frequency_cm-1": 119, "symmetry": "Bg", "allowed_in": "Raman", "gruneisen_parameter": 4.0, "slope_cm-1_per_GPa": 6.8, "kinetic_energy_and_motion": "O 100%; turns PO₄ groups"}, {"frequency_cm-1": 147, "symmetry": "Bu", "allowed_in": "infrared", "gruneisen_parameter": 2.8, "slope_cm-1_per_GPa": 5.8, "kinetic_energy_and_motion": "Ba 60%, O 28%"}, {"frequency_cm-1": 167, "symmetry": "Au", "allowed_in": "infrared", "gruneisen_parameter": 0.8, "slope_cm-1_per_GPa": 1.8, "kinetic_energy_and_motion": "O 91%; turns PO₄ groups"}, {"frequency_cm-1": 193, "symmetry": "Ag", "allowed_in": "Raman", "gruneisen_parameter": 1.19, "slope_cm-1_per_GPa": 3.3, "kinetic_energy_and_motion": "O 74%, P 26%; shifts PO₄ groups"}, {"frequency_cm-1": 209, "symmetry": "Bg", "allowed_in": "Raman", "gruneisen_parameter": 1.38, "slope_cm-1_per_GPa": 4.1, "kinetic_energy_and_motion": "O 75%, P 25%; shifts PO₄ groups"}, {"frequency_cm-1": 223, "symmetry": "Bu", "allowed_in": "infrared", "gruneisen_parameter": 1.49, "slope_cm-1_per_GPa": 4.7, "kinetic_energy_and_motion": "O 76%, Ge 16%; turns PO₄ groups"}, {"frequency_cm-1": 230, "symmetry": "Ag", "allowed_in": "Raman", "gruneisen_parameter": 1.33, "slope_cm-1_per_GPa": 4.4, "kinetic_energy_and_motion": "O 77%, P 23%; shifts PO₄ groups"}, {"frequency_cm-1": 264, "symmetry": "Au", "allowed_in": "infrared", "gruneisen_parameter": 0.69, "slope_cm-1_per_GPa": 2.6, "kinetic_energy_and_motion": "O 97%; turns PO₄ groups"}, {"frequency_cm-1": 290, "symmetry": "Bg", "allowed_in": "Raman", "gruneisen_parameter": 1.97, "slope_cm-1_per_GPa": 8.1, "kinetic_energy_and_motion": "O 98%; turns PO₄ groups"}, {"frequency_cm-1": 300, "symmetry": "Au", "allowed_in": "infrared", "gruneisen_parameter": 0.82, "slope_cm-1_per_GPa": 3.5, "kinetic_energy_and_motion": "Ge 51%, O 48%"}, {"frequency_cm-1": 313, "symmetry": "Bu", "allowed_in": "infrared", "gruneisen_parameter": 0.27, "slope_cm-1_per_GPa": 1.2, "kinetic_energy_and_motion": "Ge 65%, O 27%"}, {"frequency_cm-1": 388, "symmetry": "Ag", "allowed_in": "Raman", "gruneisen_parameter": 1.13, "slope_cm-1_per_GPa": 6.2, "kinetic_energy_and_motion": "O 79%, P 21%"}, {"frequency_cm-1": 416, "symmetry": "Bu", "allowed_in": "infrared", "gruneisen_parameter": 0.44, "slope_cm-1_per_GPa": 2.6, "kinetic_energy_and_motion": "O 69%, Ge 25%; bends PO₄ groups"}, {"frequency_cm-1": 430, "symmetry": "Bu", "allowed_in": "infrared", "gruneisen_parameter": 1.08, "slope_cm-1_per_GPa": 6.6, "kinetic_energy_and_motion": "O 64%, Ge 33%"}, {"frequency_cm-1": 448, "symmetry": "Ag", "allowed_in": "Raman", "gruneisen_parameter": 0.6, "slope_cm-1_per_GPa": 3.8, "kinetic_energy_and_motion": "O 100%; bends PO₄ groups"}, {"frequency_cm-1": 477, "symmetry": "Au", "allowed_in": "infrared", "gruneisen_parameter": 0.74, "slope_cm-1_per_GPa": 5.0, "kinetic_energy_and_motion": "O 94%; bends PO₄ groups"}, {"frequency_cm-1": 500, "symmetry": "Bg", "allowed_in": "Raman", "gruneisen_parameter": 0.67, "slope_cm-1_per_GPa": 4.8, "kinetic_energy_and_motion": "O 100%; bends PO₄ groups"}, {"frequency_cm-1": 533, "symmetry": "Bu", "allowed_in": "infrared", "gruneisen_parameter": 0.31, "slope_cm-1_per_GPa": 2.3, "kinetic_energy_and_motion": "O 70%, P 30%; bends PO₄ groups"}, {"frequency_cm-1": 542, "symmetry": "Ag", "allowed_in": "Raman", "gruneisen_parameter": 0.18, "slope_cm-1_per_GPa": 1.4, "kinetic_energy_and_motion": "O 69%, P 31%; bends PO₄ groups"}, {"frequency_cm-1": 567, "symmetry": "Bg", "allowed_in": "Raman", "gruneisen_parameter": 0.2, "slope_cm-1_per_GPa": 1.6, "kinetic_energy_and_motion": "O 65%, P 35%; bends PO₄ groups"}, {"frequency_cm-1": 583, "symmetry": "Au", "allowed_in": "infrared", "gruneisen_parameter": 0.24, "slope_cm-1_per_GPa": 2.0, "kinetic_energy_and_motion": "O 59%, P 32%; bends PO₄ groups"}, {"frequency_cm-1": 665, "symmetry": "Ag", "allowed_in": "Raman", "gruneisen_parameter": 0.5, "slope_cm-1_per_GPa": 4.7, "kinetic_energy_and_motion": "O 81%, P 19%; bends PO₄ groups"}, {"frequency_cm-1": 667, "symmetry": "Bu", "allowed_in": "infrared", "gruneisen_parameter": 0.46, "slope_cm-1_per_GPa": 4.4, "kinetic_energy_and_motion": "O 63%, P 30%; bends PO₄ groups"}, {"frequency_cm-1": 931, "symmetry": "Bg", "allowed_in": "Raman", "gruneisen_parameter": 0.43, "slope_cm-1_per_GPa": 5.8, "kinetic_energy_and_motion": "O 62%, P 38%; stretches P–O antisymmetrically"}, {"frequency_cm-1": 966, "symmetry": "Au", "allowed_in": "infrared", "gruneisen_parameter": 0.34, "slope_cm-1_per_GPa": 4.7, "kinetic_energy_and_motion": "O 61%, P 39%; stretches P–O antisymmetrically"}, {"frequency_cm-1": 990, "symmetry": "Ag", "allowed_in": "Raman", "gruneisen_parameter": 0.26, "slope_cm-1_per_GPa": 3.7, "kinetic_energy_and_motion": "O 72%, P 28%; stretches P–O antisymmetrically"}, {"frequency_cm-1": 995, "symmetry": "Bu", "allowed_in": "infrared", "gruneisen_parameter": 0.27, "slope_cm-1_per_GPa": 3.9, "kinetic_energy_and_motion": "O 86%; stretches P–O"}, {"frequency_cm-1": 1047, "symmetry": "Ag", "allowed_in": "Raman", "gruneisen_parameter": 0.13, "slope_cm-1_per_GPa": 1.9, "kinetic_energy_and_motion": "O 89%; stretches P–O"}, {"frequency_cm-1": 1061, "symmetry": "Bu", "allowed_in": "infrared", "gruneisen_parameter": 0.2, "slope_cm-1_per_GPa": 3.0, "kinetic_energy_and_motion": "O 74%, P 26%; stretches P–O"}, {"frequency_cm-1": 1126, "symmetry": "Bu", "allowed_in": "infrared", "gruneisen_parameter": 0.2, "slope_cm-1_per_GPa": 3.1, "kinetic_energy_and_motion": "O 65%, P 35%; stretches P–O antisymmetrically"}, {"frequency_cm-1": 1193, "symmetry": "Ag", "allowed_in": "Raman", "gruneisen_parameter": 0.24, "slope_cm-1_per_GPa": 4.0, "kinetic_energy_and_motion": "O 58%, P 42%; stretches P–O antisymmetrically"}], "bulk_modulus_GPa": 70, "percent_change_of_axes_for_1_percent_of_volume": {"a": 0.52, "b": 0.06, "c": 0.39}}, "structure": {"cell": {"a": 7.978, "b": 5.091, "c": 7.735, "beta": 95.07}, "sites": [["Ba", "2a", 0, 0, 0], ["Ge", "2c", 0, 0, 0.5], ["P", "4i", 0.3694, 0, 0.696], ["O", "4i", 0.2291, 0, 0.5493], ["O", "4i", 0.3174, 0, 0.8794], ["O", "8j", 0.0189, 0.253, 0.3244]], "relaxed_in": "r²SCAN", "starting_structure": "a measured one from the Crystallography Open Database"}, "ground_state": {"method": "r²SCAN", "program": "dft", "energy_above_hull_meV_per_atom": 0, "magnetic_order": "none"}, "notes_on_the_results": {"notes": ["A separate calculation of its harmonic spectrum, by frozen waves, found no imaginary mode at its own wavevectors."]}, "run_times": {"this_property": ["r²SCAN relaxation in a fixed cell, 7 runs (12 atoms, 256 k-points): from 11 s (2 steps) to 18 s (5 steps) on 16 vCPUs (AMD EPYC), summing to 1.8 min.", "r²SCAN DFPT Γ-point phonons with their ground state, 3 runs (12 atoms, 64 k-points): 14 to 18 s each on 16 vCPUs (AMD EPYC), summing to 48 s.", "Together these used 41 vCPU-minutes."]}}